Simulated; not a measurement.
{"formula": "CoPtF6", "space_group": "R-3", "property": "orbital make-up of the electronic states", "method": {"name": "r²SCAN+U (U = 2.3 eV on Co), with Löwdin's projections of the states", "program": "our DFT code", "known_error": "In our tests on eleven compounds of Cr to Ni, VASP's U, which acts on other orbitals than our DFT code's, gave the d states 1 to 9 points more of the valence edge, in one made the lowest empty state another band's, and moved the d states' centre up by up to 0.4 eV and the anion's p down by up to 0.6 in the five where those were compared, while another choice of orbitals often changes a share by 10 to 60% of itself."}, "notes": ["Our DFT code projects the states on free atoms' orbitals, made orthogonal by Löwdin's method, and our own script averages over energy, so counts and shares are approximate.", "A shell's centre is the mean energy of the middle 80% of its filled states, over all its element's atoms, and its marks are the means around their 10% and 90% points. Its count includes its share of the bonds, so a formally empty shell has one too.", "What a shell has below the lowest energy that is counted, as in the 2s bands of N, O and F, is left out, so its count can be short.", "Energies are from the valence-band top, and states are counted down to −12 eV. A shell may have gaps between its marks, so its centre is a mean and needn't be a level. Weight in a distant band can pull a mark far out, and the centre too.", "The U lowers the filled states of the shell that it acts on and raises the empty ones, so these figures depend on its size.", "The shares of the highest filled and the lowest empty state are means over any states that are degenerate with them. Those within 0.3 eV can differ, since a flatter band nearby can outweigh that state.", "The rest of the states lies in shells that aren't named, such as most elements' outer s, or in no orbital, as between the atoms. Most metals' empty p shells aren't projected on, so their neighbours' counts and shares take in part of that weight.", "These states are calculated without spin–orbit coupling, which would split Pt 5d.", "The remaining notes are on the crystal's structure and ground state.", "In our tests on five chlorides and bromides, the gap in r²SCAN with a U was up to 1.5 eV too narrow. We have tested no fluoride, whose gap may be several eV too narrow.", "r²SCAN+U can choose the wrong magnetic order, or give one to a crystal that really has none."], "caution": "The crystal's structure or ground state is in some doubt; see the notes after the results.", "structure": {"cell": {"a": 4.995, "c": 13.691}, "sites": [["Co", "3a", 0, 0, 0], ["Pt", "3b", 0, 0, 0.5], ["F", "18f", 0.0087, 0.354, 0.2487]], "relaxed_in": "r²SCAN+U (U = 2.3 eV on Co)", "starting_structure": "a measured one from the Crystallography Open Database"}, "values": {"filled_shells": {"Co 3d": {"electrons_per_atom": 7.1, "centre_eV": -2.19, "lower_mark_eV": -5.4, "upper_mark_eV": -0.1}, "Pt 5d": {"electrons_per_atom": 7.4, "centre_eV": -3.46, "lower_mark_eV": -7.1, "upper_mark_eV": -0.5}, "F 2p": {"electrons_per_atom": 5.6, "centre_eV": -4.04, "lower_mark_eV": -6.5, "upper_mark_eV": -1.7}}, "shares_within_0.3_eV_of_the_valence_band_top_percent": {"Co 3d": 68, "F 2p": 20, "Pt 5d": 12, "the rest": 1}, "shares_within_0.3_eV_of_the_conduction_band_bottom_percent": {"Pt 5d": 55, "F 2p": 34, "Co 3d": 4, "the rest": 7}, "shares_of_the_highest_filled_state_percent": {"Co 3d": 61, "F 2p": 23, "Pt 5d": 15, "the rest": 1}, "shares_of_the_lowest_empty_state_percent": {"Pt 5d": 56, "F 2p": 33, "the rest": 11}, "other_spins_edge_below_the_valence_band_top_eV": 0.22, "other_spins_edge_above_the_conduction_band_bottom_eV": 0.03, "top_and_bottom_have_opposite_spins": true}, "ground_state": {"method": "r²SCAN+U", "program": "our DFT code", "energy_above_hull_meV_per_atom": 0, "magnetic_order": "ferromagnetic"}, "notes_on_the_results": {"notes": ["The remaining notes are on the crystal's structure and ground state.", "The electrons with a U may settle in several states, and this is the lowest that a search found in this cell."]}, "run_times": {"this_property": ["Our DFT code, r²SCAN+U single point with density of states (8 atoms, 6×6×6 k-mesh, 14×14×14 k-mesh for the density of states, spin-polarised): 59 s on 16 vCPUs (Intel Xeon)."]}}